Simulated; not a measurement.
{"film": "amorphous In–Ga–Zn oxide (In:Ga:Zn = 4:2:3)", "defect": "two H in an oxygen vacancy", "method": "Plane-wave PAW DFT in VASP 6.6.1, with the potentials In_d, Ga_d_GW, Zn, O and H, at 450 eV, in a periodic amorphous cell of about 72 metal atoms, made self-consistent at the one k-point (¼, ¼, ¼). Each run begins with a rough one in PBEsol, which in a charged cell gives a BRMIX warning, as it starts from neutral atoms. Every run is a single point at a structure that r²SCAN relaxed in our DFT code, in a cell that a learned potential had quenched. A defect's structure is a minimum from a search about one site. It needn't be the lowest there, nor its charge the stable one. The cell has one defect for about 100 O, and a uniform background cancels any charge. Its O are matched to the perfect film's by the least movement, which also names any vacant site, and a distance from the defect is from the nearest of that site and its H. r²SCAN and LAK are meta-GGAs, and HSE06 is a screened hybrid. A shift is a core electron's binding energy, as XPS sees it, less its element's mean in the perfect cell. An initial-state shift has no hole, and is that of the depth of r²SCAN's 1s level, for the metals too. A shift with the hole comes from the cost in total energy of taking an electron from one atom's O 1s, In 3d, Ga 2p or Zn 2p shell and out of the cell, while the valence electrons relax, without spin, and the atoms and the other core electrons are held. That cost less the 1s level's depth is set against its mean over eight O, or two atoms of that metal, drawn at random from the perfect cell, and the difference is added to the initial-state shift. A defect's cell is aligned with the perfect one on the levels of the half of the atoms that lie furthest from the defect. The atoms described are any hydroxyl's O, the nearest metal to any H on metal and, where electrons are trapped, the nearby metal or pair of metals whose spheres gain most s electrons in r²SCAN. Beside an H, those must also match the metals that hold the electrons in our DFT code. If that leaves no O or no metal, the most changed one is added, which is that within 4 Å whose 1s level the defect moves most, up or down. In, Ga and Zn count as bonded to O within 2.65, 2.35 and 2.5 Å, and to H within 2.45, 2.2 and 2.25, and H to O within 1.3.", "film's_making": "The film is modelled by 6 cubic, periodic and stoichiometric cells of 168 atoms, with no surface and no hydrogen of their own. A learned potential cooled each from a melt, at 10 K/ps from 1,900 to 700 K, at no pressure. 2 more of this film's cells were dropped for beginning to crystallise. r²SCAN relaxed the cells to zero pressure, though a cube keeps a shear stress of about 1 GPa, and aged them: it put a vacancy (neutral, and +2) or a proton at each O, or a hydride beside each metal atom, relaxed, undid that and relaxed again, and kept any form that was over 0.04 eV lower with no O–O or metal–metal bond. A wider search can still find lower ones. A sputtered or ALD film isn't made so, and its structure may differ.", "known_errors": "An initial-state shift can have the wrong sign beside a defect: in our first 450 or so defects, r²SCAN's hole added 0.4 to 1.0 eV at a hydroxyl, and took 0.3 to 1.0 eV from a metal with trapped electrons, 0.2 ± 0.1 from a hydride's metal and 0.1 ± 0.2 from an O beside a vacancy. Beside a charged defect that was alone, with no free carriers, the shifts would be roughly 0.2 eV higher for each positive charge and lower for each negative one, which can be 100% of them, and that isn't added. The few drawn atoms leave the zero of the shifts with a hole unsure by about 0.04 eV, or 8% of a shift of 0.5 eV. In five defects' cells, a cutoff of 600 eV or four k-points moved r²SCAN's shifts by at most 0.01 eV, or 2% of their mean size. Between gases, such shifts were within about 5% of those of PySCF with all electrons, though each metal had only two or three gases. No larger cell was tried, and no second code has repeated a film.", "lab_check": "Against hydroxyls' measured O 1s shifts in eight crystalline hydroxides and oxyhydroxides, r²SCAN's were 14% (0.16 eV) off on average, mostly too small, which passes our bar of 25%. LAK's and HSE06's were 12% off. In amorphous InGaZnO₄, ZnGa₂O₄ and ZnAl₂O₄, seven separations of O 1s from a metal's line, less the same in that metal's own oxide, were 92% (0.23 eV) off in r²SCAN, which misses that bar, though the sources themselves scatter by 0.1 to 0.3 eV. The shifts of metal–metal bonds in GaSe and InSe had the right sign and were 33% too small, but are too few for a test. No shift at a vacancy or a hydride was checked.", "series": "XPS shifts: pairs of H in oxygen vacancies in amorphous In–Ga–Zn oxide (In:Ga:Zn = 4:2:3)", "cell": {"name": "cell 6, site 152", "atoms_with_no_defect": "In32 Ga16 Zn24 O96", "side_Å": 13.03, "film's_density_g/cm³": 6.04}, "charge": "+2", "hydrogen_is": "one H on metal and a hydroxyl", "metals_about_the_vacant_site_in_the_perfect_film": "InGaZn2", "atoms_within_4_Å_of_the_defect_or_described_below,_by_their_numbers_in_this_cell,_xyz_in_Å": "the vacant site: 0.06 0.02 0.26; H 167: 0.00 0.00 0.00; H 168: -1.16 -1.35 3.21; O 126: -1.12 -2.30 3.04; Ga 45: 0.27 -1.24 -0.95; Zn 59: -1.40 1.28 -0.45; Zn 56: 0.29 -2.47 1.72; In 26: 1.49 1.67 1.38; O 77: 0.35 0.60 2.81; O 140: -0.47 2.44 0.73; In 12: -3.10 -2.66 2.28; O 139: -3.33 -0.61 1.94; O 153: -0.54 -2.76 -0.05; O 163: -1.13 -1.81 5.99; O 122: -0.82 -1.30 -2.41; O 146: 1.99 -1.62 -1.28; O 141: -2.74 0.06 -0.94; O 110: 2.35 1.64 -0.47; O 88: 1.98 -1.57 1.92; In 27: 0.14 -3.26 5.25; O 80: -3.86 -2.46 4.26; In 1: -1.08 1.88 3.46; Ga 38: -2.92 -2.13 5.84; O 98: -1.35 1.87 -2.47; In 3: 2.02 -0.36 3.81; O 154: 1.83 -2.42 4.55; Zn 65: -0.66 0.12 6.31; Zn 70: 3.11 -1.73 0.36; O 104: -1.86 1.39 5.37; O 119: 1.17 0.35 5.72; In 8: -2.19 -2.81 -1.57; O 96: -0.74 -4.99 4.60; O 157: 1.11 -4.28 1.94; In 28: -2.46 0.06 -3.06; O 158: 3.18 0.92 2.50; Ga 34: -4.27 0.97 2.42", "atoms": [{"line": "O 1s of atom 126", "is": "a hydroxyl's O", "neighbours_(and_how_many_O_each_metal_has)": "Zn at 1.94 Å (4 O), In at 2.15 Å (5 O); H at 0.971 Å", "from_the_defect_Å": 0.97, "in_the_perfect_film": "Zn at 1.90 Å (5 O), In at 2.05 Å (5 O), In at 2.10 Å (4 O)", "moved_from_there_Å": 0.16, "initial-state_shift_in_r²SCAN_eV": 1.36, "of_which_the_change_from_the_perfect_film_eV": 1.65, "shift_with_the_hole_eV": {"r²SCAN": 2.1, "LAK": 2.24, "HSE06": 2.14}}, {"line": "Ga 2p of atom 45", "is": "the nearest metal to an H on metal", "neighbours": "O at 1.80, 1.83 and 1.94 Å; H at 1.58 Å; nearest metal Zn at 2.93 Å", "from_the_defect_Å": 1.58, "in_the_perfect_film": "O at 1.79, 1.82, 1.84 and 1.89 Å; nearest metal Zn at 2.81 Å", "moved_from_there_Å": 0.09, "initial-state_shift_in_r²SCAN_eV": 0.6, "of_which_the_change_from_the_perfect_film_eV": 0.65, "shift_with_the_hole_eV": {"r²SCAN": 0.44, "LAK": 0.44, "HSE06": 0.43}}], "other_atoms_within_4_Å": {"columns": "the atom (and its neighbours), its distance from the defect in Å, its initial-state shift in r²SCAN, and the change in that from the perfect film, in eV", "rows": ["Zn 59 (3 O and 1 H, was 4 O) 1.94 1.15 0.63", "Zn 56 (4 O, was 5 O) 2.37 0.33 0.46", "In 26 (5 O, was 6 O) 2.46 0.09 0.16", "O 77 (In3, was In3Zn) 2.50 0.13 0.10", "O 140 (In2Zn, was In3Zn) 2.52 0.60 0.09", "In 12 (5 O) 2.52 0.51 0.37", "O 139 (In2Ga) 2.62 -0.30 -0.10", "O 153 (InGa2Zn) 2.81 0.84 0.82", "O 163 (InGaZn) 2.82 0.60 0.16", "O 122 (In2GaZn) 2.86 0.34 0.15", "O 146 (InGaZn) 2.87 0.37 0.10", "O 141 (In2Zn) 2.90 -0.12 0.23", "O 110 (In2Zn) 2.91 -0.11 0.21", "O 88 (InZn3) 3.00 -0.08 0.33", "In 27 (4 O) 3.08 0.50 0.42", "O 80 (In2Ga) 3.10 0.15 0.16", "In 1 (4 O, was 5 O) 3.24 0.19 0.07", "Ga 38 (4 O) 3.26 0.06 0.08", "O 98 (In3Zn) 3.38 0.57 0.24", "In 3 (6 O) 3.38 -0.21 0.07", "O 154 (In2Zn) 3.45 -0.09 0.09", "Zn 65 (4 O, was 5 O) 3.46 0.14 0.20", "Zn 70 (4 O) 3.52 -0.26 -0.01", "O 104 (InGaZn) 3.55 0.57 0.28", "O 119 (InZn3) 3.82 0.04 0.21", "In 8 (5 O) 3.89 0.30 0.42", "O 96 (In2Zn) 3.92 0.29 0.14", "O 157 (InZn3, was InGaZn2) 3.92 -0.15 0.42", "In 28 (5 O) 3.93 0.31 0.13", "O 158 (In4) 3.95 -0.43 0.03", "Ga 34 (5 O, was 4 O) 3.95 0.14 -0.03"]}, "initial-state_shifts_in_r²SCAN_of_the_cell's_94_O_other_than_a_hydroxyl's": {"mean_change_from_the_perfect_film_of_the_18_within_4_Å_eV": 0.2, "greatest_eV": {"here": 0.85, "at_the_same_sites_in_the_perfect_film": 0.78}, "number_over_+0.8_eV": {"here": 2, "at_the_same_sites_in_the_perfect_film": 0}}, "rough_addition_to_the_shifts_beside_the_defect_if_it_were_alone,_with_no_background_or_free_carriers,_as_a_point_charge_in_the_film's_calculated_static_permittivity_eV": 0.4, "mean_seconds_for_one_hole_on_16_vCPUs,_with_the_last_two_starting_from_r²SCAN's_orbitals": {"the start in PBEsol": 214, "r²SCAN": 352, "LAK": 453, "HSE06": 2616}, "run_times": ["r²SCAN ground state, with core levels and field gradients, in VASP, 2 runs (168 to 169 atoms): 496 to 498 s each on 16 vCPUs (AMD EPYC, Intel Xeon).", "single points with a core hole in r²SCAN, then LAK, then HSE06, in VASP, 2 runs (169 atoms): 3,474 to 3,799 s each on 16 vCPUs (AMD EPYC).", "LAK ground state, with core levels and field gradients, in VASP (169 atoms): 690 s on 16 vCPUs (Intel Xeon).", "HSE06 ground state, with core levels and field gradients, in VASP (169 atoms): 3,510 s on 16 vCPUs (AMD EPYC)."]}